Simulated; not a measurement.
{"subject": "InP with Te on 1.56% of the P sites (3.1×10²⁰ cm⁻³)", "series": ["Dopants on 1.56% of the P sites of InP (3.1×10²⁰ cm⁻³)", "Te on P in InP"], "host": {"name": "InP", "space_group": "F-43m", "conventional_vectors_ang": {"a": [5.886, 0.0, 0.0], "b": [0.0, 5.886, 0.0], "c": [0.0, 0.0, 5.886]}, "about": "Its lattice was relaxed beforehand in our DFT code, with r²SCAN+rVV10.", "conduction_edge_at": "Γ", "valence_edge_at": "Γ"}, "cell": {"about": "One neutral dopant in a periodic cell with the undoped lattice, so the dopants form an ordered array, all of them substitutional, with no pairs, clusters or compensating defects. It doesn't show whether so much can be dissolved, or how much of it would be active in a real sample. In particular, one neutral dopant can't form a negative DX centre by taking another's electron.", "formula": "In64P63Te", "nearest_dopants_apart_ang": 16.6, "vectors_ang": [[0.0, 11.771, 11.771], [11.771, 0.0, 11.771], [11.771, 11.771, 0.0]]}, "structure": {"method": "r²SCAN in VASP 6.6.1 (our patched build), on a k-mesh of 3×3×3, through Γ, with our own optimiser. PBEsol first relaxed 6 starts with no symmetry in a cell of 64 atoms: the dopant on its site, with its neighbours moved out or in, with a bond broken in either of two ways, and shaken. r²SCAN then relaxed the lowest few there, each with the symmetry that it nearly had, and the best once more with no symmetry and a bond stretched. The lowest, and up to three others that might be lower at this concentration, were then relaxed in this cell. A form with less symmetry is taken only if it's lower by about 0.03 eV. In r²SCAN, a dopant whose valence differs from the replaced atom's began with a moment, and unless one is given lost it, or was lower without it. A hybrid's own relaxation, which wasn't run, might trap a carrier that this leaves free.", "site": "P site, beside 4 In", "point_group": "-43m", "keeps_the_site's_symmetry": true, "dopant's_move_ang": 0.0, "bonds_ang": ["In 2.842", "In 2.842", "In 2.842", "In 2.842"], "the_replaced_atom's_bonds_ang": ["In 2.549", "In 2.549", "In 2.549", "In 2.549"], "atoms_near_the_dopant_ang": ["Te 0.000 0.000 0.000", "In -1.641 1.641 1.641", "In 1.641 -1.641 1.641", "In -1.641 -1.641 -1.641", "In 1.641 1.641 -1.641"]}, "lattice_strain": {"no_result": "It's left out, as this cell's k-mesh is too coarse. "}, "bands": {"method": "Each method is a self-consistent run in VASP 6.6.1 (our patched build) on the structure above, with a Gaussian smearing of 0.08 eV and no spin–orbit coupling. Our own script unfolds its orbitals by projecting them on the host's Bloch states. A doped cell's band edge is where most of the weight of the host's edge state has gone, so the dopant's own states may lie in the gap beyond it. Where the dopant splits degenerate states, an edge or valley is the mean of those that fold onto one k-point of the cell. Changes are from the same cell with no dopant, and an edge's own shift is against the mean potential at the cores of the host's atoms beyond the dopant's neighbours. A share on an atom is that of the weight within all the atoms' spheres. Carriers count as free where over half of their orbital (or 35%, if that gives a whole number of them) lies on the host's few states nearest the edge, or nearly all on its nearest dozen, and the edge itself holds some. Two filled orbitals that share one such state evenly count as one. The plane waves reach 330 eV, with the PAW files In_d_GW, P_GW and Te_GW. The undoped host's Fermi surface for that many carriers comes from fine k-meshes of its primitive cell, in the same method, at 0 K, and gives the rigid bands' values. The unfolded band's shift and slope at 4 pairs of k-points then give the values with the dopant, and those with the same carriers in a uniform background in its place. Those points lie away from the array's Bragg planes, on HSE06's surface for the nearest of 0.5, 1, 2 or 3 carriers in the cell. An ordered array also slows an orbital just by mixing in the host's states that it folds nearby, as a random alloy wouldn't. So the slope is divided by that which the same mixture of up to 14 of the nearest would have in the rigid bands. The Fermi level and the edges keep the array's repulsion between those states, except among nearly level ones, whose mean is taken. The optical mass is ne²/ε₀ωp², with ωp unscreened, so a measured plasma edge lies lower by about √ε∞. It has no enhancement by phonons. None of these functionals has the carriers' dynamical screening, which narrows a real doped crystal's gap, and only the hybrid has part of their exchange. The absorption edge is the lowest vertical transition that the carriers don't block, whether or not it's allowed, with no excitons or band tails. The band that holds no carriers is taken to shift as its edge does. The array folds host states near the conduction edge onto each other, and the dopant's self-consistent potential mixes them. The scattering potential is the root-mean-square matrix element between those that first become nearly level, about 0.88 eV from the edge and 0.93 Å⁻¹ apart, times the cell's volume. Where a second band is nearly level at the same wavevector, the mean includes the element with it too, which may be zero by symmetry. In the Born approximation the rate of scattering between them goes as its square. It isn't a mobility, and says nothing of scattering between other states. It's left out where the dopant mixes them strongly with further levels.", "known_error": "The masses missed our check against measured plasma energies: for 10 pairs of host and dopant, HSE06's median error was 32%, and the meta-GGAs' 19 to 34%. In HSE06, Mo in In₂O₃ got no mass, and counts as a miss. P in Ge was within 1%, Sn in In₂O₃ about 10% too light, C in GaAs 45% too heavy, and Nb in SrTiO₃ 65% too light. Two labs' masses for Al in ZnO themselves differ by a factor of 1.8. The rise of the absorption edge, or of the Fermi level over the valence edge, missed our check: for 10 donors in oxides and GaN, HSE06's was always above the measured one, by a median of 0.24 eV, or 82%, and the meta-GGAs' by 0.23 to 0.29 eV. It had the right order in 39 of the 41 pairs of one lab's samples that differ by over 0.05 eV. The gap's narrowing by carriers missed our check: for Si in β-Ga₂O₃ and Zn in GaAs, HSE06 gave only about 12% of that inferred from measurements, and the meta-GGAs about 5%. In our tests on F in ZnO and Al in Si, a cutoff of 620 eV with finer grids moved the meta-GGAs' change of gap, Fermi level and mass by at most 1%. For Al in 54 atoms of Si, a finer k-mesh moved HSE06's by 3%, 1% and under 1%. The array's shape matters. For 147 dopants in two shapes of cell, scaled to one concentration, r²SCAN's change of gap differed by a median of 0.012 eV (28% of it), and for one in ten by over 0.04 eV, or more than its own size. Between two shapes of cell, for 120 donors and acceptors in r²SCAN, the dopant's effect on the Fermi level differed by a median of 0.006 eV (2% of its depth), and for one in ten by over 0.04 eV (9%). Its effect on the mass differed by under 4% of the mass for nine in ten. ", "r²SCAN, a meta-GGA": {"k_mesh": "3×3×3, through Γ", "spin": "It was run without spin.", "outcome": "Each dopant gives 1 free electron to the host's conduction band, or 3.1×10²⁰ cm⁻³.", "gap_change_eV": 0.006, "conduction_edge": {"shift_eV": -0.016, "weight_kept_percent": 99, "on_the_dopant_percent": 0.4}, "valence_edge": {"shift_eV": -0.022, "weight_kept_percent": 99, "on_the_dopant_percent": 1.1}, "free_electrons": {"with_the_dopant": {"fermi_level_above_the_conduction_edge_eV": 0.812, "fermi_level_above_the_valence_edge_eV": 1.894, "absorption_edge's_rise_eV": 0.875, "optical_mass_in_electron_masses": 0.256, "unscreened_plasma_energy_eV": 1.28}, "undoped_in_a_uniform_background": {"gap_change_eV": -0.005, "fermi_level_above_the_conduction_edge_eV": 0.819, "absorption_edge's_rise_eV": 0.871, "optical_mass_in_electron_masses": 0.256, "unscreened_plasma_energy_eV": 1.28}, "undoped_with_rigid_bands": {"fermi_level_above_the_conduction_edge_eV": 0.819, "absorption_edge's_rise_eV": 0.876, "optical_mass_in_electron_masses": 0.256, "unscreened_plasma_energy_eV": 1.28, "states_at_the_fermi_level_per_eV_cm3": 2.4e+21}, "rigid_bands'_change_with_spin_orbit_coupling": {"fermi_level's_depth_eV": -0.002, "optical_mass_percent": 0}}, "band_at_the_fermi_surface": {"slope_over_the_undoped_band's": 1.0, "at_each_pair_of_k_points": [1.0, 1.0, 1.0, 1.0], "with_only_the_seven_nearest_put_down_to_the_array": 1.0, "with_the_array's_own_slowing": 0.99, "weight_kept_percent": 99, "on_the_dopant_percent": 0.7, "mostly_in_its_shell": "s", "on_the_replaced_atom_when_undoped_percent": 0.6}, "scattering_potential_for_electrons_eV_ang3": 39.0}, "TASK, a meta-GGA made for band gaps": {"k_mesh": "3×3×3, through Γ", "spin": "It was run without spin.", "outcome": "Each dopant gives 1 free electron to the host's conduction band, or 3.1×10²⁰ cm⁻³.", "gap_change_eV": -0.003, "conduction_edge": {"shift_eV": -0.025, "weight_kept_percent": 99, "on_the_dopant_percent": 0.4}, "valence_edge": {"shift_eV": -0.021, "weight_kept_percent": 99, "on_the_dopant_percent": 1.1}, "free_electrons": {"with_the_dopant": {"fermi_level_above_the_conduction_edge_eV": 0.637, "fermi_level_above_the_valence_edge_eV": 2.448, "absorption_edge's_rise_eV": 0.688, "optical_mass_in_electron_masses": 0.265, "unscreened_plasma_energy_eV": 1.26}, "undoped_in_a_uniform_background": {"gap_change_eV": -0.012, "fermi_level_above_the_conduction_edge_eV": 0.643, "absorption_edge's_rise_eV": 0.685, "optical_mass_in_electron_masses": 0.264, "unscreened_plasma_energy_eV": 1.26}, "undoped_with_rigid_bands": {"fermi_level_above_the_conduction_edge_eV": 0.641, "absorption_edge's_rise_eV": 0.694, "optical_mass_in_electron_masses": 0.265, "unscreened_plasma_energy_eV": 1.26, "states_at_the_fermi_level_per_eV_cm3": 2.7e+21}}, "band_at_the_fermi_surface": {"slope_over_the_undoped_band's": 1.0, "at_each_pair_of_k_points": [1.0, 1.0, 1.0, 1.0], "with_only_the_seven_nearest_put_down_to_the_array": 1.0, "with_the_array's_own_slowing": 0.99, "weight_kept_percent": 98, "on_the_dopant_percent": 0.8, "mostly_in_its_shell": "s", "on_the_replaced_atom_when_undoped_percent": 0.7}, "scattering_potential_for_electrons_eV_ang3": 46.0}, "LAK, a meta-GGA made for gaps and bonding": {"k_mesh": "3×3×3, through Γ", "spin": "It was run without spin.", "outcome": "Each dopant gives 1 free electron to the host's conduction band, or 3.1×10²⁰ cm⁻³.", "gap_change_eV": 0.003, "conduction_edge": {"shift_eV": -0.018, "weight_kept_percent": 99, "on_the_dopant_percent": 0.4}, "valence_edge": {"shift_eV": -0.021, "weight_kept_percent": 99, "on_the_dopant_percent": 1.1}, "free_electrons": {"with_the_dopant": {"fermi_level_above_the_conduction_edge_eV": 0.72, "fermi_level_above_the_valence_edge_eV": 2.323, "absorption_edge's_rise_eV": 0.779, "optical_mass_in_electron_masses": 0.278, "unscreened_plasma_energy_eV": 1.23}, "undoped_in_a_uniform_background": {"gap_change_eV": -0.003, "fermi_level_above_the_conduction_edge_eV": 0.728, "absorption_edge's_rise_eV": 0.781, "optical_mass_in_electron_masses": 0.278, "unscreened_plasma_energy_eV": 1.23}, "undoped_with_rigid_bands": {"fermi_level_above_the_conduction_edge_eV": 0.729, "absorption_edge's_rise_eV": 0.785, "optical_mass_in_electron_masses": 0.278, "unscreened_plasma_energy_eV": 1.23, "states_at_the_fermi_level_per_eV_cm3": 2.4e+21}}, "band_at_the_fermi_surface": {"slope_over_the_undoped_band's": 1.0, "at_each_pair_of_k_points": [1.0, 1.0, 1.01, 1.0], "with_only_the_seven_nearest_put_down_to_the_array": 1.0, "with_the_array's_own_slowing": 0.98, "weight_kept_percent": 98, "on_the_dopant_percent": 0.9, "mostly_in_its_shell": "s", "on_the_replaced_atom_when_undoped_percent": 0.6}, "scattering_potential_for_electrons_eV_ang3": 47.0}, "no_result": {"HSE06": "It wasn't run in this cell."}, "agreement": "The methods agree on the number of free carriers. At the undoped lattice the gap changes by no more than 0.01 eV in r²SCAN, TASK and LAK. Against the rigid bands', the optical mass changes by no more than 8% in r²SCAN, TASK and LAK."}, "run_times": ["PBEsol relaxation of a doped cell in VASP, 6 runs (64 atoms): 222 to 361 s each on 8 vCPUs (AMD EPYC, Intel Xeon).", "r²SCAN relaxation of a doped cell in VASP, 4 runs (64 to 128 atoms): 860 to 4,514 s each on 32 vCPUs (AMD EPYC, Intel Xeon).", "r²SCAN bands of the doped cell in VASP (128 atoms): 5,113 s on 32 vCPUs (AMD EPYC).", "r²SCAN bands of the undoped cell in VASP (128 atoms): 4,084 s on 32 vCPUs (AMD EPYC).", "r²SCAN bands of the undoped cell with carriers in a uniform background in VASP (128 atoms): 2,898 s on 32 vCPUs (AMD EPYC).", "TASK bands of the doped cell in VASP (128 atoms): 3,508 s on 32 vCPUs (AMD EPYC).", "TASK bands of the undoped cell in VASP (128 atoms): 3,160 s on 32 vCPUs (AMD EPYC).", "TASK bands of the undoped cell with carriers in a uniform background in VASP (128 atoms): 2,295 s on 32 vCPUs (AMD EPYC).", "LAK bands of the doped cell in VASP (128 atoms): 4,240 s on 32 vCPUs (AMD EPYC).", "LAK bands of the undoped cell in VASP (128 atoms): 3,393 s on 32 vCPUs (AMD EPYC).", "LAK bands of the undoped cell with carriers in a uniform background in VASP (128 atoms): 5,627 s on 32 vCPUs (AMD EPYC).", "r²SCAN stress of the doped cell in VASP (128 atoms): 4,726 s on 32 vCPUs (AMD EPYC).", "r²SCAN stress of the undoped cell in VASP (128 atoms): 2,832 s on 32 vCPUs (AMD EPYC)."]}